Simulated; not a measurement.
{"formula": "ScAmO3", "space_group": "Pnma", "property": "magnetic ground state among collinear orders", "method": {"name": "r²SCAN", "program": "dft", "known_error": "On compounds of Ce, Yb and the actinides in our tests, it told rightly whether a magnet has a net moment or is an antiferromagnet in 29 of 41, and gave moments to 30 of 43 that have no magnetic order."}, "notes": ["The moments are spins alone, and a site's is that within a sphere whose radius is about 0.4 of its atom's shortest bond.", "A label such as O2 counts that element's sites, in the structure's order.", "The values with spin–orbit coupling rest on a further run, with no atom moved and the spins started along c. All the others leave it out.", "Nearly all the compounds of Am from which the hull is built are copies of like elements' compounds, so a missing competing phase is likelier than usual.", "A partly filled 5f shell has several states in r²SCAN, and a calculation can end in one that is up to 0.1 eV per atom above the lowest, with another gap and another ranking of the magnetic orders. In our tests against measurement, r²SCAN bound trivalent americium too weakly, by about 0.8 eV for each Am atom, and tetravalent by 0.4. So it can make americium divalent where it really isn't.", "The moments on americium are the spins alone, without the orbital moment. In trivalent americium, the usual kind, the orbital moment cancels the spin, so americium may really have no moment.", "r²SCAN puts the filled 5f levels of americium too high and the empty ones too low, so the real gap may be much wider than r²SCAN's, as it was by 1.5 to 2 eV in our tests of three dioxides."], "caution": "Some of these results are doubtful; see the notes after them.", "values": {"magnetic_order": "ferromagnetic", "kind_of_order_is_decided_in_this_method": true, "net_moment_μB_per_formula_unit": 6.0, "magnetisation_T": 1.09, "site_moments_μB": {"Am": 5.4, "O2": -0.03}, "with_spin_orbit": {"sizes_of_spin_moments_μB": {"Am": 5.21}, "net_spin_moment_μB_per_formula_unit": 5.83}, "without_it_on_the_same_k_points": {"sizes_of_spin_moments_μB": {"Am": 5.4}, "net_spin_moment_μB_per_formula_unit": 6.0}, "list_of_orders": [{"order": "parallel spins", "energy_meV_per_magnetic_atom": 0}, {"order": "spins opposed in all of the Am–Am pairs at 3.99 Å, all at 4.02 Å, all at 4.04 Å and none at 5.40 Å", "energy_meV_per_magnetic_atom": 2.5}, {"order": "spins opposed in none of the Am–Am pairs at 3.99 Å, half at 4.02 Å, none at 4.04 Å and half at 5.40 Å", "energy_meV_per_magnetic_atom": 3.8}, {"order": "spins opposed in half of the Am–Am pairs at 3.99 Å, half at 4.02 Å, half at 4.04 Å and half at 5.40 Å", "energy_meV_per_magnetic_atom": 4.3}, {"order": "spins opposed in half of the Am–Am pairs at 3.99 Å, half at 4.02 Å, half at 4.04 Å and all at 5.40 Å", "energy_meV_per_magnetic_atom": 6.7}]}, "structure": {"cell": {"a": 5.759, "b": 7.973, "c": 5.596}, "sites": [["Sc", "4a", 0, 0, 0], ["Am", "4c", 0.0471, 0.25, 0.4968], ["O", "4c", 0.4609, 0.25, 0.5996], ["O", "8d", 0.1843, 0.5473, 0.6832]], "relaxed_in": "r²SCAN", "starting_structure": "a guess, made by putting other elements into another crystal's structure, with its cell estimated from like compounds, by learned potentials and a fit to DFT's volumes"}, "ground_state": {"method": "r²SCAN", "program": "dft", "energy_above_hull_meV_per_atom": 10}, "notes_on_the_results": {"notes": ["By their coarse meshes of k-points, the list's energies can be several meV off.", "The pairs that O bridges at over 140° are Am–O–Am at 5.40 Å (153°).", "This is the lowest state found from 14 collinear starts. The list's distances and energies, per Am, are from rougher runs with fewer k-points, on the structure relaxed from parallel spins. With the full k-points, and relaxed only where that promised a gain, the best other state lies 2.4 meV per Am higher. The list leaves out further states, from +4.7 up."]}}